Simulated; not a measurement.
{"formula": "Ag2InBS4", "space_group": "I-4", "property": "point defect", "of": {"defect": "Si on B's site"}, "method": {"name": "HSE06 supercell at one k-point, with the atoms held where r²SCAN left them after a search in PBEsol, and corrected for its size", "program": "VASP 6.6.1, with our DFT code for the band gap and the permittivities, and pydefect 0.10.1 for the correction"}, "notes": ["Charges from +1 to −1 were calculated, in a supercell of 48 atoms whose images lie 10.3 Å apart. There, at one mean-value k-point, away from Γ, VASP relaxed ten defect structures with PBEsol, and then, with r²SCAN, the best at each charge that the defect held. A relaxation stops, often at its first step in the second functional, once it is predicted to gain under 4 meV more in the first or 8 meV in the second, and that gain is counted. One that runs out of steps may have up to 50 meV left. The size correction (after Kumagai and Oba) uses a static permittivity of 9.6 to 10.1 by axis.", "Only the nearest neighbours are listed, so longer bonds may be left out.", "A shallow level's depth isn't the hybrid's own, since the model takes its mass and permittivity from the study in r²SCAN.", "The remaining notes are on the crystal's structure and ground state.", "r²SCAN puts Cu's and Ag's filled d levels too high, so such a compound's gap is typically 0.6 to 1.1 eV too narrow, and can close."], "caution": "Some of these results are doubtful; see the notes after them.", "structure": {"cell": {"a": 5.657, "c": 10.108}, "sites": [["Ag", "2a", 0, 0, 0], ["Ag", "2c", 0, 0.5, 0.25], ["In", "2b", 0, 0, 0.5], ["B", "2d", 0, 0.5, 0.75], ["S", "8g", 0.1993, 0.2954, 0.6437]], "relaxed_in": "r²SCAN", "starting_structure": "a calculated one, made by putting other elements into a structure from the Materials Project or the Crystallography Open Database and relaxing it with the learned potential PET-OMat"}, "values": {"host_band_gap_eV": 2.15, "stable_charges": null, "transition_levels": [{"charges": "+1/0", "above_valence_band_eV": 2.12, "below_conduction_band_eV": 0.03, "kind": "shallow donor"}, {"charges": "0/-1", "above_valence_band_eV": null, "below_conduction_band_eV": null}]}, "ground_state": {"method": "r²SCAN", "program": "our DFT code", "energy_above_hull_meV_per_atom": 23, "magnetic_order": "none"}, "notes_on_the_results": {"notes": ["VASP then ran HSE06 on three of the defect's structures and on the perfect cell, with the atoms held. Those are the states that were stable in r²SCAN or might become so, and the hybrid hasn't tested any other charge. The valence-band top is the perfect cell's highest level, moved by r²SCAN's step from its k-point to the true top, and the gap of 2.1 eV is HSE06's by our DFT code.", "The study in r²SCAN has these doubts. At a charge of −1, but for the move of the conduction-band bottom to HSE06's, electrons are bound hardly more deeply than in the perfect crystal, if at all, and may lie on the host. So that charge isn't counted. Whether a charge more negative than +1 is stable isn't known, since that turns on an energy that this method can't give. The hybrid ran only on its structures, so a level beside a charge of −1 isn't settled here either.", "As the Fermi level rises through the gap, the defect's charge seems to go from +1 to 0, then −1. (+1/0) is shallow: no deeper state of its electron was found, and a hydrogen-like model with a calculated band mass of 0.21 free-electron masses binds it by roughly 0.029 eV. (0/−1) isn't settled, and came out 2.13 eV above the valence-band top and 0.02 eV below the conduction-band bottom.", "Counting from the valence-band top, the study from r²SCAN's energies, in the same gap, has (+1/−1) at 2.02 eV. Not all of that study's levels are settled.", "At a charge of +1, it has 4 S at 2.11 Å, where B had 4 S at 1.94 Å. At a charge of −1, it has 4 S at 2.09 to 2.15 Å, where B had 4 S at 1.94 Å, and one In atom has moved 1.1 Å away from the defect's site.", "At a charge of −1 at least one starting structure didn't settle, or rearranged the whole cell, and is left out."], "on_the_method": {"known_error": "Twenty donors' levels were 0.13 eV from measured ones on average, but the eight deeper than 0.1 eV were 0.3 off and the worst 1.2."}}, "run_times": {"this_property": ["Our DFT code, r²SCAN single point (8 atoms, 4×4×4 k-mesh): 4 s on 4 vCPUs (AMD EPYC 9R45).", "Our DFT code, HSE06 single point with band energies (8 atoms, 5×5×5 k-mesh, bands at 2 k-points): 61 s on 16 vCPUs (AMD EPYC).", "Our DFT code, r²SCAN single point with band energies (8 atoms, 5×5×5 k-mesh, bands at 4 k-points): 8 s on 4 vCPUs (AMD EPYC).", "Our DFT code, r²SCAN DFPT Γ-point phonons, permittivity and Born charges with their ground state (8 atoms, 5×5×5 k-mesh, further k-points of its own for the field's response): 37 s on 16 vCPUs (AMD EPYC).", "pydefect, finite-size charge corrections, 14 runs: 2 to 3 s each on 4 vCPUs, summing to 30 s.", "Its runs, timed or not, include those on the perfect crystal, and the semilocal search for the defect's structures."]}}